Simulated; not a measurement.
{"formula": "BaFe2Se3", "space_group": "Pmc2_1", "property": "sound speeds, the Debye temperature, and rough estimates of the thermal conductivity", "method": {"name": "Christoffel's equation for sound, starting from the crystal as relaxed in r²SCAN+D4", "program": "dft", "run_in": "r²SCAN+D4", "by_quantity": ["Debye temperature, longitudinal speed of sound, transverse speed of sound: r²SCAN+D4, from the elastic constants"], "in_general": "The elastic constants, from strained cells in the ground state's own method, give the speeds and the Debye temperature. Cahill's model gives the conductivity of a glass, and Slack's formula a rough one for the crystal, with no scattering calculated and the anharmonicity guessed from Poisson's ratio. In our test on 51 measured crystals, with r²SCAN's elastic constants, Slack's was typically off by a factor of 2.6, either way. The ground state's own program gives the stresses. Our own scripts fit the elastic constants to them, and apply the published formulas."}, "structure": {"cell": {"a": 5.376, "b": 9.174, "c": 12.158}, "sites": [["Ba", "2a", 0, 0.2234, 0], ["Ba", "2b", 0.5, 0.2702, 0.3668], ["Fe", "4c", 0.2639, 0.1123, 0.6791], ["Fe", "4c", 0.2649, 0.3977, 0.6969], ["Se", "2a", 0, 0.0607, 0.2753], ["Se", "2a", 0, 0.2697, 0.567], ["Se", "2a", 0, 0.4846, 0.3304], ["Se", "2b", 0.5, 0.0093, 0.0398], ["Se", "2b", 0.5, 0.2388, 0.8262], ["Se", "2b", 0.5, 0.4231, 0.0961]], "relaxed_in": "r²SCAN+D4", "starting_structure": "a measured one from the Crystallography Open Database"}, "values": {"longitudinal_sound_speed_of_a_polycrystal_in_km/s": 3.43, "shear_sound_speed_of_a_polycrystal_in_km/s": 1.88, "Debye_mean_of_the_sound_speeds_in_km/s": 2.08, "highest_sound_speed_in_any_direction_in_km/s": 3.96, "lowest_sound_speed_in_any_direction_in_km/s": 1.62, "acoustic_impedance_of_a_polycrystal_in_MRayl": 18.5, "Debye_temperature_from_the_elastic_constants_in_K": 212, "least_lattice_thermal_conductivity_at_300_K_by_Cahill's_model_in_W/(m_K)": 0.45, "lattice_thermal_conductivity_at_300_K_by_Slack's_formula_in_W/(m_K)": 1.0}, "notes_on_the_results": {"notes": ["Sound, from the elastic constants by the DFT code's r²SCAN+D4: in a polycrystal 3.43 km/s lengthwise and 1.88 in shear, from a bulk modulus of 38.1 GPa, a shear modulus of 19.0 GPa and a density of 5.38 g/cm³. Its acoustic impedance is 18.5 MRayl.", "The three waves' speeds in km/s are 3.96, 2.08 and 1.79 along a; 3.34, 2.08 and 1.98 along b; 2.92, 1.98 and 1.79 along c. Over all directions they range from 1.62 to 3.96.", "Debye temperature: 212 K, from a mean speed of 2.08 km/s, which is over the single crystal's directions and weights the slowest waves most.", "Cahill's model gives 0.45 W/(m K) at 300 K for the conductivity that its lattice would have as a glass, which is roughly the least that it could have.", "Slack's formula gives 0.99 W/(m K) at 300 K, for 24 atoms in the primitive cell and a Grüneisen parameter of 1.69, which is only guessed from Poisson's ratio, 0.29. No scattering of phonons was calculated.", "A scan of these strained cells with the program dftd4 found no sharp step in D4."]}, "run_times": {"this_calculation": ["r²SCAN+D4 relaxation in a fixed cell for the elastic constants, 7 runs (48 atoms, 16 k-points, spin-polarised): from 83 s (4 steps) to 2.9 min (5 steps) on 16 vCPUs (AMD EPYC), summing to 16 min.", "dftd4, D4 dispersion coefficients under strain (48 atoms): 2 s on 4 vCPUs (Intel Xeon).", "Together these used 4.3 vCPU-hours."]}}